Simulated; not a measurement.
{"material": "amorphous Al₇₈Hf₁₂Sr₁₀ oxide", "nominal_atomic_percent": {"Al": 31.08, "Hf": 4.78, "O": 60.16, "Sr": 3.98}, "how_its_cells_were_made": "The learned potential PET-MAD-S 1.6 cooled 6 melts of about 103 atoms (starting temperature 3000 to 3500 K) at 66 to 77 K/ps, with its pressure corrected to DFT's, to 45% of their starting temperature, and then to 300 K in a few ps. VASP, in r²SCAN+rVV10 without spin, then relaxed each glass's atoms and volume at 0 K. Springs kept the hot anions from pairing. So fast a quench leaves more disorder than a real glass has, and the composition may really crystallise or unmix.", "cell": "Number 5 of 6. One cell's values scatter about the glass's.", "atoms_in_the_cell": {"Al": 32, "Hf": 5, "O": 62, "Sr": 4}, "structure": {"method": "A learned potential's quench, last relaxed in r²SCAN+rVV10 by our DFT code.", "cubic_cell_side_angstrom": 10.889, "positions_angstrom": {"Al": [[6.22, 2.55, 7.71], [3.58, 6.31, 2.47], [8.03, 6.75, 9.63], [3.22, 2.76, 0.56], [9.99, 5.61, 0.85], [3.46, 7.77, 6.3], [4.91, 0.55, 1.44], [2.54, 1.12, 3.24], [8.2, 0.85, 1.05], [3.59, 1.52, 8.77], [2.86, 10.22, 6.81], [10.64, 10.17, 6.11], [1.99, 2.63, 6.09], [5.84, 10.32, 7.95], [7.2, 9.46, 10.75], [8.23, 0.82, 6.45], [0.71, 7.35, 5.44], [6.3, 5.82, 4.7], [7.24, 0.17, 3.4], [9.8, 7.02, 3.33], [5.87, 7.54, 2.31], [10.28, 2.13, 4.83], [9.95, 9.67, 10.21], [1.46, 7.91, 8.75], [3.02, 5.25, 4.81], [0.98, 7.91, 0.98], [9.89, 7.81, 7.7], [1.76, 5.59, 10.85], [6.96, 2.87, 4.82], [1.16, 3.83, 2.54], [4.41, 9.56, 3.81], [6.16, 7.2, 7.45]], "Hf": [[8.74, 3.45, 9.83], [1.82, 10.67, 0.33], [10.59, 9.87, 3.1], [7.57, 8.62, 5.12], [0.35, 1.42, 8.22]], "O": [[4.89, 2.63, 8.81], [3.79, 10.39, 0.58], [2.28, 2.16, 7.8], [4.13, 0.1, 7.8], [8.18, 2.52, 0.57], [0.23, 2.63, 6.32], [5.98, 9.8, 9.56], [6.62, 0.13, 1.46], [4.57, 6.66, 6.98], [8.93, 6.46, 8.16], [4.1, 0.25, 3.06], [5.13, 6.03, 1.64], [3.7, 9.37, 5.44], [0.15, 6.7, 10.87], [2.45, 6.79, 1.16], [2.37, 5.03, 3.17], [7.13, 6.6, 6.1], [10.46, 0.39, 4.67], [0.38, 7.82, 2.66], [1.45, 10.85, 2.4], [5.86, 3.08, 6.13], [8.62, 5.3, 10.58], [2.24, 6.41, 9.31], [8.53, 10.73, 10.58], [6.7, 1.84, 3.47], [6.81, 7.18, 3.73], [6.4, 8.38, 0.95], [2.68, 4.2, 6.08], [7.6, 3.45, 8.3], [6.17, 9.62, 3.79], [2.65, 1.49, 10.28], [2.46, 1.49, 4.91], [1.22, 10.75, 7.01], [0.49, 4.5, 1.04], [2.75, 8.64, 7.68], [8.91, 0.21, 2.53], [10.81, 9.48, 0.91], [4.8, 2.26, 1.07], [0.27, 0.27, 9.88], [9.01, 8.6, 3.67], [1.92, 8.81, 10.44], [6.84, 0.86, 7.53], [8.53, 8.34, 10.2], [10.31, 6.34, 4.85], [9.69, 0.45, 7.3], [10.73, 8.77, 8.89], [9.27, 8.87, 6.44], [2.94, 4.29, 10.72], [0.58, 9.05, 4.96], [2.28, 2.48, 2.07], [6.35, 6.75, 9.12], [7.82, 10.68, 5.12], [10.88, 3.17, 3.62], [4.18, 8.04, 2.91], [7.28, 4.47, 4.24], [0.57, 7.19, 7.19], [10.45, 3.04, 9.09], [9.08, 5.94, 2.23], [4.62, 5.61, 4.25], [2.4, 6.86, 5.24], [8.57, 2.35, 5.53], [6.27, 8.93, 6.93]], "Sr": [[3.64, 4.75, 8.29], [9.14, 4.82, 6.34], [4.33, 8.04, 10.49], [6.5, 3.94, 1.87]]}}, "density": {"method": "The volume that VASP's r²SCAN+rVV10 gave after the learned potential's quench.", "known_error": "It was 4% from the measured density (root mean square) in 45 oxide glasses and dense films.", "g_per_cm3": 3.98}, "thermal_conductivity": {"method": "Calculated by the harmonic theory of Allen and Feldman, in r²SCAN+rVV10 without spin, by our plane-wave PAW DFT code. That relaxed the cell's atoms again at its volume, to 0.003 eV/Å, and found its force constants by perturbation theory, at 500 eV and Γ. They were interpolated to 4×4×4 wavevectors, with the long-ranged forces of the Born charges. A mode's diffusivity sums its couplings to the others by the heat flux, and we gave that sum's delta function a Gaussian's standard deviation of 1.3 meV, which is four spacings of the lower half of the modes. The modes have Bose–Einstein statistics, and the structure is frozen at every temperature. Anharmonicity, the long free paths of sound waves, any electrons' heat and a film's interfaces are left out.", "known_error": "It usually reads low, and it failed its check on films. For about 55 bulk oxide glasses at room temperature, it gave a median 0.8 of the measured value, and 0.65 to 1.1 for eight in ten. About a quarter of those were measured as diffusivities, which we multiplied by our own heat capacities. For 19 oxide and nitride films the median was 0.8 too, but that range was 0.5 to 1.6, and it predicted the changes between one laboratory's films no better than assuming none. In–Zn and In–Ga–Zn oxides read 0.45 to 0.75, and no oxide of Hf or Zr could be checked. Other temperatures are nearly unchecked, and the cold values can be much lower still, as Si₃N₄'s was at 100 K.", "at_300_k_w_per_m_k": 0.944, "along_x_y_and_z_at_300_k_w_per_m_k": [0.93, 0.921, 0.981], "by_temperature_w_per_m_k": {"100 K": 0.404, "150 K": 0.602, "200 K": 0.752, "250 K": 0.862, "300 K": 0.944, "400 K": 1.05, "500 K": 1.11, "600 K": 1.15}}, "dielectric_response": {"method": "Perturbation theory in r²SCAN+rVV10 by our DFT code, on a shifted 2×2×2 mesh, with the ions' part from the harmonic modes at Γ. One soft mode can dominate that part in a cell.", "known_error": "These weren't themselves checked against measurements. In 356 oxide cells both constants were a median 2% above those of a method in VASP, whose static constant erred by about 25% against measured oxides. That one was 1.6 to 1.8 times too high for five of nine films with much La or Zr, and only 0.4 to 0.6 of the four highest measured constants, those of Nb₂O₅, SrTa₂O₆, LaLuO₃ and a bismuth borate.", "electronic_dielectric_constant": 2.88, "static_dielectric_constant": 8.96, "mean_born_charges_e": {"Al": 2.66, "Hf": 4.32, "O": -1.89, "Sr": 2.52}}, "run_times": ["r²SCAN+rVV10 relaxation, perturbation theory with a field and Allen–Feldman sums in our DFT code (103 atoms): 412 s on 16 vCPUs (AMD EPYC)."]}